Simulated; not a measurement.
{"formula": "C12H10Cu2N4O8", "space_group": "P2_1/c", "property": "Bader charges", "method": {"name": "r²SCAN+rVV10, with Bader's analysis of the density", "program": "our DFT code", "known_error": "In our tests on over 100 crystals, our DFT code's and VASP's mean charges of an element differed by 0.01 e in the median, and by about 0.3 e at most, in perchlorates, where our DFT code's match a calculation with all the electrons."}, "notes": ["Sites are numbered by element in the order of the structure's list, and are given only where an element's atoms differ by 0.05 e or more.", "A Bader charge is not an oxidation state: in a salt it's usually smaller, and in an alloy it also counts how the atoms share the space.", "Our own script averages the atoms' charges, and gives any maximum of the density on a bond between two like atoms of a non-metal or metalloid to those atoms.", "The remaining notes are on the crystal's structure and ground state.", "r²SCAN binds monovalent Cu in oxides too weakly against divalent Cu and the metal, by about 0.1 eV for each Cu atom in our test against measurement. So it makes Cu₂O unstable against CuO and Cu, though the real one is stable.", "Without a U, the gap in r²SCAN+rVV10 of a compound with moments on an open d shell can be several times too narrow.", "r²SCAN+rVV10 can choose the wrong magnetic order, or give one to a crystal that really has none."], "structure": {"cell": {"a": 8.704, "b": 7.976, "c": 11.022, "beta": 115.2}, "sites": [["Cu", "4e", 0.0554, 0.1906, 0.2184], ["C", "4e", 0.091, 0.5105, 0.5227], ["C", "4e", 0.1212, 0.5744, 0.1538], ["C", "4e", 0.3078, 0.636, 0.4941], ["C", "4e", 0.3214, 0.1227, 0.4673], ["C", "4e", 0.3582, 0.0465, 0.178], ["C", "4e", 0.4215, 0.5612, 0.6111], ["O", "4e", 0.0372, 0.0519, 0.6536], ["O", "4e", 0.1049, 0.7174, 0.1976], ["O", "4e", 0.2498, 0.2418, 0.3834], ["O", "4e", 0.4353, 0.1433, 0.5808], ["N", "4e", 0.1405, 0.6094, 0.4496], ["N", "4e", 0.1915, 0.0704, 0.1338], ["H", "4e", 0.2178, 0.5656, 0.1141], ["H", "4e", 0.274, -0.0048, 0.4313], ["H", "4e", 0.3495, 0.7162, 0.4343], ["H", "4e", 0.4401, 0.1117, 0.2683], ["H", "4e", 0.4439, 0.0855, 0.8524]], "relaxed_in": "r²SCAN+rVV10", "starting_structure": "a measured one from the Crystallography Open Database"}, "values": {"mean_charges_e": {"Cu": 1.22, "C": 0.97, "O": -1.24, "N": -1.31, "H": 0.11}, "charges_of_unlike_sites_e": {"C1": 1.24, "C2": 1.71, "C3": 0.52, "C4": 1.7, "C5": 0.61, "C6": 0.03, "O1": -1.28, "O2": -1.21, "O3": -1.21, "O4": -1.26, "H1": 0.07, "H2": 0.05, "H3": 0.17, "H4": 0.13, "H5": 0.14}, "mean_basin_volumes_Å3": {"Cu": 10.0, "C": 7.7, "O": 15.9, "N": 12.4, "H": 5.7}}, "ground_state": {"method": "r²SCAN+rVV10", "program": "our DFT code", "energy_above_hull_meV_per_atom": 236, "magnetic_order": "antiferromagnetic"}, "notes_on_the_results": {"notes": ["The remaining notes are on the crystal's structure and ground state.", "Its volume ends 7% smaller than in the measured structure from which it began. The calculation leaves out thermal and zero-point expansion."]}, "run_times": {"this_property": ["Our DFT code, r²SCAN+rVV10 single point with Bader charges (72 atoms, 60 k-points, spin-polarised): 3.0 min on 16 vCPUs (AMD EPYC)."]}}